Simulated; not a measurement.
{"formula": "La4CBiTe", "space_group": "Cmcm", "property": "magnetic ground state among collinear orders", "method": {"name": "r²SCAN+rVV10", "program": "dft", "known_error": "On metals with no moment on V to Ni or in an f shell in our tests, it told rightly whether a magnet has a net moment or is an antiferromagnet in 4 of 7, gave moments to 7 of 18 that have no magnetic order, and made weak magnets' moments several times too large. Its competing phases and elements may have used any of our builds. Put on one zero, their energies agreed within 0.13 meV per atom in nine of ten, but about one magnetic run in fifty ended in another state."}, "notes": ["The moments are spins alone, and a site's is that within a sphere whose radius is about 0.4 of its atom's shortest bond.", "A label such as La2 counts that element's sites, in the structure's order.", "The values with spin–orbit coupling rest on a further run, with no atom moved and the spins started along c. All the others leave it out."], "caution": "Some of these results are doubtful; see the notes after them.", "values": {"magnetic_order": "antiferromagnetic", "kind_of_order_is_decided_in_this_method": false, "net_moment_μB_per_formula_unit": 0.0, "site_moments_μB": {"La2": [0.19, -0.19]}, "with_spin_orbit": {"sizes_of_spin_moments_μB": {"La": {"from": 0.0, "to": 0.16}}}, "without_it_on_the_same_k_points": {"sizes_of_spin_moments_μB": {"La": {"from": 0.0, "to": 0.16}}}, "list_of_orders": [{"order": "the ground state's order (spins opposed in all of the La2–La2 pairs at 7.64 Å)", "energy_meV_per_magnetic_atom": -4.8}, {"order": "no moments", "energy_meV_per_magnetic_atom": 0}]}, "structure": {"cell": {"a": 7.009, "b": 17.533, "c": 6.93}, "sites": [["La", "4c", 0, 0.0836, 0.25], ["La", "4c", 0, 0.4166, 0.25], ["La", "8d", 0.25, 0.25, 0], ["C", "4c", 0, 0.2172, 0.25], ["Bi", "4c", 0, 0.6062, 0.25], ["Te", "4c", 0, 0.8891, 0.25]], "relaxed_in": "r²SCAN+rVV10", "starting_structure": "a calculated one from the Alexandria database"}, "ground_state": {"method": "r²SCAN+rVV10", "program": "dft", "energy_above_hull_meV_per_atom": 104}, "notes_on_the_results": {"notes": ["By their coarse meshes of k-points, the list's energies can be several meV off.", "The crystal's relaxation moved far from the starting structure.", "The magnetic order is undecided, since the lowest states are too close to rank with confidence. The values are for one of them. Spins are parallel out to 7.01 Å, and opposed in all of the La2–La2 pairs at 7.64 Å and in none at 8.35 Å. The spins form alternating (100) layers, 3.5 Å apart. The pairs that Te bridges at over 140° are La–Te–La at 7.01 Å (164°), all parallel. Only some starts reach its moments, and DFT often gives such a metal moments that the real one lacks, so this one's may not be real.", "This is the lowest state found from ten collinear starts. The list's distances and energies, per magnetic atom, are from rougher runs with fewer k-points, on the structure relaxed from parallel spins. With the full k-points, and relaxed only where that promised a gain, this state lies 3.8 meV per magnetic atom below the state without moments. Relaxing this order promised next to no gain, so its structure is the one to which the parallel start relaxed. The atoms that count as magnetic here are 1/4 of the La."]}}